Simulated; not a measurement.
{"formula": "RbGaCl4", "space_group": "Pnma", "property": "band gap", "method": {"name": "HSE06, without phonons or spin–orbit coupling, but for the values that name the coupling", "program": "dft"}, "structure": {"cell": {"a": 10.961, "b": 6.985, "c": 9.237}, "sites": [["Rb", "4c", 0.1835, 0.25, 0.181], ["Ga", "4c", 0.0696, 0.25, 0.6892], ["Cl", "4c", 0.2321, 0.25, 0.5541], ["Cl", "4c", 0.4012, 0.25, 0.9349], ["Cl", "8d", 0.077, -0.0008, 0.8298]], "relaxed_in": "r²SCAN+rVV10", "starting_structure": "a measured one from the Crystallography Open Database"}, "values": {"band_gap_eV": 6.06, "gap_type": "direct", "valence_top_at": "Γ", "conduction_bottom_at": "Γ", "least_direct_gap_eV": 6.06, "band_gap_with_spin_orbit_eV": 6.05}, "ground_state": {"method": "r²SCAN+rVV10", "program": "dft", "energy_above_hull_meV_per_atom": 0, "band_gap_eV": 5.16, "magnetic_order": "none"}, "notes_on_the_results": {"notes": ["The gap with spin–orbit coupling is HSE06's, less the 0.01 eV that the coupling takes from the gap in r²SCAN on this structure."], "on_the_method": {"known_error": "In our tests on 19 halides to which it gave over 6 eV, HSE06 was 2 eV narrower than the measured gap on average."}}, "run_times": {"this_property": ["HSE06 single point with band energies (24 atoms, 12 k-points, bands at 6 k-points): 30 s on 32 vCPUs (AMD EPYC).", "r²SCAN single point (24 atoms, 16 k-points): 22 s on 4 vCPUs (AMD EPYC).", "r²SCAN single point (24 atoms, 60 k-points): 15 s on 16 vCPUs (AMD EPYC).", "r²SCAN single point with band energies (24 atoms, 16 k-points, bands at 40 k-points): 17 s on 16 vCPUs (AMD EPYC).", "r²SCAN single point with band energies (24 atoms, 16 k-points, bands at 4 k-points): 17 s on 4 vCPUs (AMD EPYC).", "r²SCAN+SOC single point with band energies (24 atoms, 16 k-points, with a search for the band edges over many further k-points): 31 s on 16 vCPUs (AMD EPYC).", "Together these used 35 vCPU-minutes.", "Of these, the runs added for a study of the band edges with spin–orbit coupling (methods run: r²SCAN, r²SCAN+SOC) used 19 vCPU-minutes.", "A calculation may also rest on runs that weren't added for it."]}}